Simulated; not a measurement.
{"formula": "Cu2HfTe3", "space_group": "C2/m", "property": "point defect", "of": {"defect": "interstitial Te"}, "method": {"name": "r²SCAN supercell at one k-point, searched from several starting structures in PBEsol, corrected for its size, and set against HSE06's band edges", "program": "VASP 6.6.1, with our DFT code for the band edges and the permittivity, and pydefect 0.10.1 for the correction", "known_error": "This sort of defect wasn't checked systematically, but donors' levels deeper than 0.1 eV were 0.4 eV from measured ones on average, and anion vacancies' 0.6 eV; formation energies were 0.5 eV off for Schottky and Frenkel pairs, nearly all in halides, and a like calculation of neutral oxygen vacancies was 0.8 eV off."}, "notes": ["Charges from 0 to −2 were calculated, in a supercell of 48 atoms whose images lie 11.0 Å apart. There, at one mean-value k-point, away from Γ, VASP relaxed nine defect structures with PBEsol, and then, with r²SCAN, the best at each charge that the defect held. A relaxation stops, often at its first step in the second functional, once it is predicted to gain under 4 meV more in the first or 8 meV in the second, and that gain is counted. One that runs out of steps may have up to 50 meV left. The size correction (after Kumagai and Oba) uses a static permittivity of 11 to 22 by axis, from our DFT code's perturbation theory with r²SCAN. That functional gives this crystal a direct gap of only 0.42 eV, so the permittivity is a rough one, from a coarse k-mesh that avoids the points of high symmetry.", "The remaining notes are on the crystal's structure and ground state.", "The ground state's two gaps alone don't show whether spin–orbit coupling has inverted the bands.", "r²SCAN puts Cu's and Ag's filled d levels too high, so such a compound's gap is typically 0.6 to 1.1 eV too narrow, and can close."], "caution": "Some of these results are doubtful; see the notes after them.", "values": {"host_band_gap_eV": 0.55, "stable_charges": [0], "further_charges_may_be_stable": true, "transition_levels": [], "formation_energy_with_fermi_level_at_valence_band_top_eV": {"0": 2.01, "-1": 3.05}, "formation_energy_with_fermi_level_in_mid_gap_eV": 2.01, "growth_for_these_energies": {"favours_the_defect": "most", "chemical_potentials_from_elements_at_0_K_eV": {"Te": -0.03}, "in_equilibrium_with": ["solid CuTe from our own calculations", "solid HfTe₅ from the Materials Project"]}, "opposite_growth": {"chemical_potentials_from_elements_at_0_K_eV": {"Te": -0.36}, "in_equilibrium_with": ["elemental Cu", "solid HfTe₂ from the Materials Project"], "adds_to_formation_energy_eV": 0.34}}, "structure": {"cell": {"a": 20.421, "b": 4.079, "c": 7.314, "beta": 98.89}, "sites": [["Cu", "4i", 0.0487, 0, 0.1492], ["Cu", "4i", 0.2859, 0, 0.5752], ["Hf", "4i", 0.3535, 0, 0.9469], ["Te", "4i", 0.0807, 0, 0.8226], ["Te", "4i", 0.2496, 0, 0.2176], ["Te", "4i", 0.4152, 0, 0.6389]], "relaxed_in": "r²SCAN", "starting_structure": "a measured one from the Crystallography Open Database"}, "ground_state": {"method": "r²SCAN", "program": "our DFT code", "energy_above_hull_meV_per_atom": 0, "magnetic_order": "none"}, "notes_on_the_results": {"notes": ["Aligned by the mean electrostatic potential, HSE06's valence-band top lies 0.30 eV below r²SCAN's, and its conduction-band bottom 0.03 eV above r²SCAN's, whose gap is 0.21 eV with the supercell's settings. These values leave out spin–orbit coupling, which narrows the ground state's gap by 0.10 eV. Unless it is said below, a deep level stays put while those edges move, so its depth changes by that edge's shift.", "The defect is neutral at every Fermi level, with no level in the gap. No negative state was found to be stable in the gap (though the crossing (0/−1) lies only 0.49 eV inside the conduction band).", "At a charge of 0, it has 2 Cu at 2.54 to 2.71 Å, 2 Hf at 2.77 to 2.81 Å and 1 Te at 2.78 Å, and one Cu atom has moved 1.8 Å away from it.", "From its element at 0 K, whatever else that would form, it costs 0.03 eV less.", "No run was made at a positive charge, since the search stops where PBEsol shows no level of the defect's own for more holes, so such a state isn't ruled out.", "With the Fermi level at the valence-band top, the formation energy is 5.07 eV at a charge of −2. By these runs that charge is never stable, and in a larger cell the defect may not keep it.", "At a charge of −1, where it isn't stable, the last carriers may be the band's own, which only so small a cell holds near the defect. Only its likeliest places were calculated, so a lower one may have been missed. Only the nearest neighbours are listed, so longer bonds may be left out."]}, "run_times": {"this_property": ["Our DFT code, r²SCAN single point (12 atoms, 36 k-points): 8 s on 4 vCPUs (AMD EPYC 9R45).", "Our DFT code, HSE06 single point with band energies, 3 runs (12 atoms, 64 k-points): from 3.5 min (bands at 3 k-points) to 6.2 min (bands at 10 k-points) on 16 vCPUs (AMD EPYC), summing to 15 min.", "Our DFT code, HSE06 single point (12 atoms, 64 k-points): 3.0 min on 16 vCPUs (AMD EPYC).", "Our DFT code, r²SCAN single point with band energies (12 atoms, 80 k-points, bands at 4 k-points): 13 s on 4 vCPUs (Intel Xeon 6975P-C).", "Our DFT code, r²SCAN DFPT permittivity and Born charges with their ground state (12 atoms, 36 k-points): 3.2 min on 16 vCPUs (AMD EPYC).", "Our DFT code, r²SCAN DFPT Γ-point phonons with their ground state (12 atoms, 36 k-points): 29 min on 16 vCPUs (Intel Xeon).", "pydefect, finite-size charge corrections, 6 runs: 2 to 3 s each on 4 vCPUs (AMD EPYC), summing to 16 s.", "Its runs, timed or not, include those on the perfect crystal, and any on an element, but not those behind its hull of competing phases."]}}